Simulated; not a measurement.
{"formula": "Hf2Pt9Au", "space_group": "P4/mmm", "property": "Mössbauer parameters", "of": {"nucleus": "197Au"}, "method": {"name": "r²SCAN", "program": "dft", "known_error": "Those of linear gold(I) were 11 to 38% too small, and those of square-planar gold(III) up to 1.9 mm/s off, most of all where the measured one is near zero."}, "notes": ["Spin–orbit coupling is left out, which can move the gradients at and beside Hf, Pt and Au. In our tests it moved some heavy elements' by next to nothing, and Bi's in Bi₂Se₃ by over half."], "caution": "Some of these results are doubtful; see the notes after them.", "structure": {"cell": {"a": 3.985, "c": 12.095}, "sites": [["Hf", "2g", 0, 0, 0.3294], ["Pt", "1c", 0.5, 0.5, 0], ["Pt", "2e", 0, 0.5, 0.5], ["Pt", "2h", 0.5, 0.5, 0.3359], ["Pt", "4i", 0, 0.5, 0.1718], ["Au", "1a", 0, 0, 0]], "relaxed_in": "r²SCAN", "starting_structure": "a calculated one from the Alexandria database"}, "values": {"sites": {"Au": {"isomer_shift_mm_per_s": null, "quadrupole_splitting_mm_per_s": 0.42}}}, "ground_state": {"method": "r²SCAN", "program": "dft", "energy_above_hull_meV_per_atom": 11, "magnetic_order": "none"}, "notes_on_the_results": {"notes": ["The parameters are for atoms at rest. Velocities are for the γ ray of 77.3 keV. The splitting has the sign of eQVzz, for the ground level's tabulated quadrupole moment Q of +547 mb (Stone, IAEA, INDC(NDS)-0833, 2021).", "At Au the isomer shift comes out as +0.26 mm/s.", "At Au, a coarser mesh of k-points changes the quadrupole splitting by 0.11 mm/s.", "So its gradient, in 10²¹ V/m², isn't given as a value: Vzz = +3.92 along c and η = 0.", "By Löwdin's projections in the DFT code, Au's d orbitals hold 9.68 electrons, and dxy + dx²−y² − (dxz + dyz)/2 − dz² is −0.03, with z along the axis of Vzz. These counts move charge from anions to cations, so they compare only between sites with like neighbours, and to about 0.03 electron. A positive imbalance makes Vzz more positive, but uneven p orbitals, which aren't counted, often outweigh it.", "The isomer shift is against a source in Pt, from the density at the nucleus by a straight line that is fitted to the measured shifts of 12 sites. It misses those by nearly a fifth of their range, so the shift isn't given as a value."]}, "run_times": {"this_property": ["r²SCAN single point with electric field gradients (12 atoms, 972 k-points): 2.3 min on 4 vCPUs (Intel Xeon).", "r²SCAN single point with electric field gradients on a coarser k-mesh as a check (12 atoms, 486 k-points): 99 s on 4 vCPUs (Intel Xeon).", "r²SCAN single point (12 atoms, 486 k-points): 36 s on 4 vCPUs (AMD EPYC).", "Together these used 18 vCPU-minutes."]}}